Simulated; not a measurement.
{"formula": "RbSb(CO3)2", "space_group": "C2/c", "property": "relaxed structure and formation energy", "method": {"name": "r²SCAN", "program": "dft", "known_error": "On oxides and halides in our tests, it missed measured formation enthalpies by 0.07 eV per atom and volumes by 1% on average. Its competing phases and elements may have used any of our builds. Put on one zero, their energies agreed within 0.13 meV per atom in nine of ten, but about one magnetic run in fifty ended in another state."}, "notes": ["A learned potential took the relaxation's first steps, and DFT finished it. No distortion of lower symmetry was looked for, except any that an order of spins or orbitals brings, so the crystal may be unstable against one.", "The values with spin–orbit coupling rest on a further run, with no atom moved. All the others leave it out.", "The hull is built from a list of measured and predicted phases of these elements, in the same method. Most of those were relaxed by a learned potential and then loosely by DFT, which in a few left the potential's cell as it was.", "A label such as O1 counts that element's sites, in the structure's order.", "Our list of phases has no other structure of this formula, so none was compared.", "The gap in r²SCAN is typically 20 to 30% too narrow, by our tests."], "values": {"formation_energy_eV_per_atom": -1.532, "energy_above_hull_meV_per_atom": 18, "cohesive_energy_eV_per_atom": 5.09, "band_gap_eV": 4.84, "gap_is_direct": false, "least_direct_gap_eV": 4.9, "density_g_per_cm3": 3.44, "volume_Å3_per_atom": 15.8, "magnetic_order": "none", "formation_energy_with_spin_orbit_eV_per_atom": -1.528, "band_gap_with_spin_orbit_eV": 4.78, "least_direct_gap_with_spin_orbit_eV": 4.83, "dimensions_of_bonding": 3, "is_polar": false, "nearest_neighbours_Å": {"C–O": 1.23, "Sb–O": 2.13, "Rb–O": 2.89}, "neighbours": {"Rb": "10 O at 2.89 to 3.35 Å [2 more O at 3.94 Å]", "Sb": "6 O (2 at 2.13, 2 at 2.23 and 2 at 2.62 Å) [2 more O at 3.04 Å]", "C": "3 O (1 at 1.23, 1 at 1.31 and 1 at 1.35 Å)", "O1": "1 C at 1.35 Å, 2 Sb at 2.13 and 2.62 Å and 1 Rb at 3.12 Å", "O2": "1 C at 1.23 Å and 2 Rb at 3.13 and 3.16 Å", "O3": "1 C at 1.31 Å, 1 Sb at 2.23 Å (C–O–Sb 92°) and 2 Rb at 2.89 and 3.35 Å"}, "shortest_distances_of_other_pairs_Å": {"Sb–C": 2.63, "Rb–C": 3.27}, "lowest_mixture_of_other_formulas": [{"formula": "Rb2C2O5", "space_group": "P2_1", "share_of_atoms": 0.45, "formation_energy_eV_per_atom": -1.755, "structure_is_from": "our own calculations"}, {"formula": "CO2", "space_group": "Pa-3", "share_of_atoms": 0.3, "formation_energy_eV_per_atom": -1.365, "structure_is_from": "the Materials Project"}, {"formula": "Sb2O3", "space_group": "Fd-3m", "share_of_atoms": 0.25, "formation_energy_eV_per_atom": -1.406, "structure_is_from": "the Materials Project"}], "energy_above_that_mixture_meV_per_atom": 18}, "structure": {"cell": {"a": 9.204, "b": 10.148, "c": 7.465, "beta": 115}, "sites": [["Rb", "4e", 0, 0.1292, 0.25], ["Sb", "4e", 0, 0.5712, 0.25], ["C", "8f", 0.2155, 0.3918, 0.2818], ["O", "8f", 0.0719, 0.4076, 0.1278], ["O", "8f", 0.1986, 0.2044, 0.6991], ["O", "8f", 0.246, 0.4885, 0.4082]], "relaxed_in": "r²SCAN", "before_relaxation": {"source": "a calculated one from the Alexandria database", "space_group": "C2/c", "cell": {"a": 9.167, "b": 10.458, "c": 7.556, "beta": 114.28}, "sites": [["Rb", "4e", 0, 0.1282, 0.25], ["Sb", "4e", 0, 0.5655, 0.25], ["C", "8f", 0.2167, 0.3894, 0.2732], ["O", "8f", 0.0709, 0.4053, 0.1231], ["O", "8f", 0.1973, 0.205, 0.7102], ["O", "8f", 0.249, 0.4845, 0.3991]]}}, "notes_on_the_results": {"notes": ["Through its 6 O, Sb shares edges with 2 Sb and 2 C, and corners with 2 C. Through its 3 O, C shares an edge with 1 Sb, and a corner with 1 Sb. That count leaves out Rb.", "The formation energy is relative to bcc Rb, rhombohedral Sb, graphite and O₂ molecules.", "No moments survive from a start with parallel spins.", "The band gap is indirect, from the zone-boundary point k = (0, 1, 0) to the zone-boundary point k = (0.5, 0.5, 0). The least direct gap lies at the zone-boundary point k = (0, 1, 0). Here k is in the reciprocal axes of the conventional cell."]}, "run_times": {"relaxation_and_ground_state": ["The learned potential PET-MAD, first guess at the structure, which DFT may not use (20 atoms): 14 s on 4 vCPUs (AMD EPYC).", "r²SCAN single point, 2 runs (20 atoms): 8 s (3×3×3 k-mesh) and 25 s (36 k-points, spin-polarised) on 4 vCPUs.", "r²SCAN single point (20 atoms, 128 k-points): 10 s on 16 vCPUs (Intel Xeon).", "r²SCAN relaxation (20 atoms, 36 k-points, 9 steps): 13 s on 16 vCPUs (Intel Xeon).", "r²SCAN single point with band energies, 2 runs (20 atoms, 36 k-points): 14 s (bands at 88 k-points) and 14 s (bands at 52 k-points) on 16 vCPUs (Intel Xeon).", "r²SCAN single point with band energies (20 atoms, 36 k-points, bands at 11 k-points): 21 s on 4 vCPUs (Intel Xeon).", "r²SCAN+SOC single point with band energies (20 atoms, 3×3×3 k-mesh, bands at 12 k-points): 22 s on 16 vCPUs (Intel Xeon).", "Together these used 24 vCPU-minutes."]}}